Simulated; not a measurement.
{"fragment": "cyclo[CH2CH2CH2CH2CH2]", "formula": "C5H10", "face": "CoSi(100)", "about": "Part of a network of reactions for the thermal atomic layer deposition of CoSi on itself. The slab was cut from the crystal at rev-vdW-DF2's lattice (a = 4.419 Å), and is 7.5 Å thick, with its lowest 50% of atoms held and Co and Si outermost. In rev-vdW-DF2 it had the lowest surface energy, by only 1 to 3%, of 29 endings of 6 low-index faces that aren't polar, each in its smallest cell, at chemical potentials midway between those of the film's equilibria with its two neighbouring solids. In rev-vdW-DF2's tests of this slab with Cl, CO and an adatom, a finer k-mesh than the energies' moved an energy of adsorption by up to 0.008 eV (0.5%), a wider cell (where the site was the same) by 0.005 eV (0.3%), and more held layers by 0.01 eV (0.7%), where the percentages are of those energies' mean size. The clean slab has no moment in rev-vdW-DF2, but r²SCAN+rVV10 has a magnetic state that is 20 meV an atom lower, which isn't used.", "method": "Plane-wave PAW DFT. rev-vdW-DF2 made the structures and vibrations, from starts that learned potentials proposed, and r²SCAN+rVV10, optB88-vdW and RPBE are single points on those structures. optB88-vdW is close kin to rev-vdW-DF2, so their agreement shows little, and RPBE has no dispersion, so it binds large fragments too weakly. A star marks what is adsorbed. Each fragment is alone in its cell on a clean face, where a film that grows is crowded and rough. Energies are electronic, with no zero-point energy unless they say so. The slab is Co48Si48, with its lowest 48 atoms held, in a cell of 1.17 nm² by 25 Å, with a dipole correction. Its k-mesh is 2×2 shifted for structures and 3×3 for energies, which are extrapolated from a Gaussian smearing of 0.2 eV. Each energy had a search for lower electronic states. rev-vdW-DF2's also tested for a magnet, and the other methods have spin only where it found one. Free molecules and solids were relaxed in rev-vdW-DF2 too, in cells and meshes of their own, and each method has one cutoff for them and the slab. Atoms count as bonded within 1.22 times the sum of their covalent radii plus 0.1 Å, and hollows of different stacking aren't told apart. Wavenumbers are with the slab held still, so by the reduced mass the stretch of a bond to one of its atoms is too low, by up to about half where that atom is much the lighter.", "search": "The learned potential PET-MAD relaxed 112 starts, which were made by docking it at random sites. It then tried 96 changes to the lowest. Another learned potential relaxed 144 more starts. DFT relaxed 5 of the proposed structures.", "known_errors": ["Against 9 binding energies of H, O and small molecules on Ru, Rh and Ir, derived from measurements, the mean absolute error was 0.33 eV (29% of the mean size) in rev-vdW-DF2, 0.49 (43%) in r²SCAN+rVV10, 0.33 (29%) in optB88-vdW and 0.29 (25%) in RPBE. In rev-vdW-DF2, all of them were too strong. RPBE's error is mostly that of NH₃ and two alkanes, which it binds too weakly or not at all. In rev-vdW-DF2, 7 differences between them of over 0.2 eV (0.61 on average) were 25% off, and 100% had the right sign. So rev-vdW-DF2 missed our pass mark (0.2 eV and 25%, with differences under 50% off and 85% right in sign). Trends between faces are barely tested. No measured case had a halogen, a precursor or a large ligand, or was on Mo or a compound.", "A random 75 early fragments were searched again, about three times as hard and from another seed. In rev-vdW-DF2 that found a state over 0.1 eV lower (3% of a mean formation energy) in 6 of them, by at most 0.8 eV. The larger ones among them had had about 50 to 65 starts on PET-MAD, where later ones have 112."], "adsorption_energy_eV": {"reaction": "cyclo[CH2CH2CH2CH2CH2](g) → cyclo[CH2CH2CH2CH2CH2]*", "rev-vdW-DF2": -0.63, "r²SCAN+rVV10": -0.71, "optB88-vdW": -0.7, "RPBE": 0.21, "range": "0.92 eV, 164% of their mean size (0.08 eV without RPBE)", "signs": "differ, but only by RPBE's"}, "formation_energy_eV": {"reaction": "5 CH4(g) → cyclo[CH2CH2CH2CH2CH2]* + 5 H2(g)", "rev-vdW-DF2": 2.83, "r²SCAN+rVV10": 3.22, "optB88-vdW": 2.77, "RPBE": 4.31, "range": "1.54 eV, 47% of their mean size (0.45 eV without RPBE)", "signs": "agree"}, "desorption": {"about": "Whole, by detailed balance with an ideal gas, assuming that every collision sticks with no barrier, on 15 sites a nm². It may react sooner. The adsorbate's atoms vibrate harmonically on a rigid slab, with imaginary modes and those under 50 cm⁻¹ raised to that, which understates the entropy of what is loosely bound.", "°C": [200, 300, 400], "rev-vdW-DF2_zero_point_change_on_adsorbing_eV": -0.03, "free_energy_of_adsorption_at_10_Pa_eV": {"rev-vdW-DF2": [0.53, 0.77, 1.01], "r²SCAN+rVV10": [0.46, 0.7, 0.93], "optB88-vdW": [0.46, 0.7, 0.93]}, "log10_rate_constant_per_s": {"rev-vdW-DF2": [9.7, 10.7, 11.5], "r²SCAN+rVV10": [8.9, 10.1, 10.9], "optB88-vdW": [8.9, 10.1, 10.9], "range": [0.8, 0.6, 0.6]}, "unbound_at_this_structure_or_too_weakly_bound_for_a_rate_in": ["RPBE"]}, "in_rev-vdW-DF2": {"bonded": "no bond to the slab", "bonds_to_the_slab_Å": "none, and the nearest contact is 1.87 Å", "own_bonds_Å": {"C1–C4": 1.55, "C4–C7": 1.54, "C7–C10": 1.53, "C1–C13": 1.55, "C10–C13": 1.53}, "bader_charge_e": -0.01, "bader_charges_e": {"C1": 0.02, "C4": 0.03, "C7": 0.04, "C10": 0.04, "C13": 0.04}, "work_function_eV": {"clean": 4.79, "with_it": 4.36}, "largest_move_of_a_slab_atom_Å": 0.04, "wavenumbers_cm-1": "41 43 61 78 100 105 119 262 547 603 740 788 836 872 883 896 904 966 1014 1030 1114 1143 1177 1189 1201 1239 1265 1266 1295 1301 1331 1415 1426 1429 1446 2578 2804 2897 2932 2935 2969 2972 2982 2998 3009", "structure_Å": "C1 0.00 0.00 3.24; H2 0.45 0.35 2.29; H3 0.65 0.38 4.04; C4 -1.46 0.52 3.36; H5 -1.58 1.25 4.17; H6 -1.76 1.02 2.43; C7 -2.34 -0.73 3.56; H8 -2.45 -0.96 4.64; H9 -3.35 -0.62 3.15; C10 -1.54 -1.85 2.90; H11 -1.65 -1.73 1.78; H12 -1.87 -2.87 3.15; C13 -0.08 -1.54 3.26; H14 0.64 -2.02 2.58; H15 0.12 -1.93 4.27"}, "run_times": ["a search for a fragment's poses with the learned potential PET-MAD (111 atoms): 1,167 s on 16 vCPUs (AMD EPYC).", "relaxations with a learned potential, and not DFT (111 atoms): 24 s on one shared H100.", "rev-vdW-DF2 relaxation of a slab, 6 runs (96 to 111 atoms): 26 to 408 s each on 16 vCPUs (AMD EPYC).", "rev-vdW-DF2 single point on a slab, with a search for lower electronic states, 3 runs (96 to 111 atoms): 18 to 619 s each on 16 vCPUs (AMD EPYC).", "r²SCAN+rVV10 single point on a slab, with a search for lower electronic states, 2 runs (96 to 111 atoms): 173 to 216 s each on 16 vCPUs (AMD EPYC).", "optB88-vdW single point on a slab, with a search for lower electronic states, 2 runs (96 to 111 atoms): 42 to 76 s each on 16 vCPUs (AMD EPYC).", "RPBE single point on a slab, with a search for lower electronic states, 2 runs (96 to 111 atoms): 36 to 81 s each on 16 vCPUs (AMD EPYC).", "rev-vdW-DF2 force constants of an adsorbate by finite differences in the DFT code, 3 runs (111 atoms): 655 to 834 s each on 16 vCPUs (AMD EPYC)."]}